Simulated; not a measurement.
{"formula": "La2Mo2Ge2C", "space_group": "C2/m", "property": "electric field gradients and quadrupole couplings", "method": {"name": "r²SCAN", "program": "dft", "known_error": "In our tests on 74 crystals, 83 quadrupole couplings of various elements lay typically 10% from the measured ones, and within 25% four times in five, though small ones can be far off."}, "notes": ["The gradients are for atoms at rest. Vzz is the tensor's principal value of largest size. A coupling is the size of eQVzz/h, for the isotope's tabulated quadrupole moment Q (Stone, IAEA, INDC(NDS)-0833, 2021)."], "caution": "Some of these results are doubtful; see the notes after them.", "values": {"sites": {"La": {"Vzz_1e21_V_per_m2": 1.55, "asymmetry": 0.0, "Vzz_axis": "at 72° to its shortest bond (to C)", "isotope": "139La", "quadrupole_coupling_size_MHz": 7.72, "highest_NQR_line_MHz": 1.65}, "Mo": {"Vzz_1e21_V_per_m2": -8.76, "asymmetry": 0.6, "isotope": "95Mo", "quadrupole_coupling_size_MHz": 4.66, "highest_NQR_line_MHz": 1.32}, "Ge": {"Vzz_1e21_V_per_m2": 10.5, "asymmetry": 0.01, "isotope": "73Ge", "quadrupole_coupling_size_MHz": 49.7, "highest_NQR_line_MHz": 8.29}, "C": {"Vzz_1e21_V_per_m2": -2.96, "asymmetry": 0.49}}}, "structure": {"cell": {"a": 11.371, "b": 4.005, "c": 7.532, "beta": 124.73}, "sites": [["La", "4i", 0.4269, 0, 0.7008], ["Mo", "4i", 0.2011, 0, 0.0716], ["Ge", "4i", 0.1443, 0, 0.6824], ["C", "2a", 0, 0, 0]], "relaxed_in": "r²SCAN", "starting_structure": "a calculated one from the Alexandria database"}, "ground_state": {"method": "r²SCAN", "program": "dft", "energy_above_hull_meV_per_atom": 29, "magnetic_order": "none"}, "notes_on_the_results": {"notes": ["At Mo, Ge and C, a coarser mesh of k-points may change the gradient by up to a quarter, or by 0.04 × 10²¹ V/m² where it is small."]}, "run_times": {"this_property": ["r²SCAN single point with electric field gradients, 2 runs (7 atoms): 20 s (1,536 k-points) and 29 s (3,267 k-points) on 16 vCPUs (AMD EPYC)."]}}